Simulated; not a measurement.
{"formula": "Cu2CdGeTe3S", "space_group": "Cm", "property": "band gap", "method": {"name": "HSE06, without phonons or spin–orbit coupling, but for the values that name the coupling", "program": "dft", "known_error": "In our tests on 80 compounds of Cu or Ag, HSE06 missed the measured gap by 0.35 eV on average, and was usually too narrow."}, "notes": ["The change that spin–orbit coupling makes to the gap is from HSE06 made self-consistent with it.", "Coordinates of k are in the reciprocal axes of the conventional cell.", "The remaining notes are on the crystal's structure and ground state.", "The ground state's two gaps alone don't show whether spin–orbit coupling has inverted the bands."], "structure": {"cell": {"a": 8.445, "b": 8.477, "c": 7.086, "beta": 125.56}, "sites": [["Cu", "4b", 0, 0.2242, 0], ["Cd", "2a", 0.4713, 0, 0.4572], ["Ge", "2a", 0.0076, 0, 0.4664], ["Te", "2a", 0.6253, 0, 0.1921], ["Te", "4b", 0.1309, 0.2377, 0.7524], ["S", "2a", 0.0962, 0, 0.2144]], "relaxed_in": "r²SCAN+rVV10", "starting_structure": "a calculated one from the Open Quantum Materials Database"}, "values": {"band_gap_eV": 0.76, "gap_type": "indirect", "valence_top_at": "Γ", "conduction_bottom_at": "zone-boundary point k = (1, 0, −0.5)", "least_direct_gap_eV": 0.82, "least_direct_gap_at": "Γ", "band_gap_with_spin_orbit_eV": 0.63, "least_direct_gap_with_spin_orbit_eV": 0.71}, "ground_state": {"method": "r²SCAN+rVV10", "program": "dft", "energy_above_hull_meV_per_atom": 34, "band_gap_eV": 0.21, "band_gap_with_spin_orbit_eV": 0.13, "magnetic_order": "none"}, "run_times": {"this_property": ["HSE06 single point with band energies, 4 runs (8 atoms): from 20 s (45 k-points, bands at 5 k-points) to 45 s (75 k-points, bands at 5 k-points) on 16 vCPUs (AMD EPYC), summing to 2.1 min.", "HSE06 single point, 2 runs (8 atoms): 32 s (45 k-points) and 54 s (75 k-points) on 16 vCPUs (AMD EPYC).", "HSE06+SOC single point with band energies, 2 runs (8 atoms, 45 k-points): 3.6 min (bands at 3 k-points) and 4.5 min (bands at 5 k-points) on 16 vCPUs (AMD EPYC).", "Together these used 3.1 vCPU-hours."]}}